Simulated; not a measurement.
{"property": "core-level binding energies and their shifts (XPS)", "surface": "bare NiAl(110)", "species": "Ni(CO)4 (tetracarbonylnickel), after a reaction on the surface. It is split into C3NiO3 (bonded to the surface's Al and Ni) and CO (bonded to the surface's Ni). Within the adsorbate 1 Ni–C bond opened.", "structure_from": "r²SCAN+rVV10 in our DFT code relaxed it, after a search with a learned potential. That search was for the whole adsorbate and met this product on the way, so other products may lie lower, and the barrier to it wasn't calculated. In that functional it lies at -2.48 eV from the clean slab and the free adsorbate.", "series": ["Core levels of the products of the adsorption of the metal carbonyls on bare NiAl(110), changing the metal"], "slab": "The slab was cut from the bulk crystal, with 4 atomic layers. The lowest 2 are held at the bulk's places. Here its cell has 33 Ni, 32 Al, 4 C and 4 O in all, on 0.92 nm², which makes 1.08 of the added species per nm².", "definition": "A binding energy is the energy that takes one electron out of that atom's core shell, with the other electrons relaxed and the nuclei held, as in the main line of an X-ray photoelectron spectrum (XPS). It counts from the Fermi level. For a shift from a gas, the clean face's work function is added. A shift is this line less the other, so that a positive one is a higher binding energy. Its initial-state part is the change in the depth of the shell's Kohn–Sham level without a hole, and its final-state part is the rest, which is negative where the hole is better screened. Satellites, multiplets and vibrations are left out.", "method": "Plane-wave PAW DFT in VASP 6.6.1, in r²SCAN, RPBE and PBEsol, all on that one structure, with a cutoff of 450 eV, real-space projectors, Gaussian smearing of 0.15 eV, a Γ-centred 3×3 mesh, and the Coulomb kernel cut off across the vacuum. The PAW files are Ni, Al_GW, C and O. Each energy is the difference of two self-consistent total energies, with and without the hole (ΔSCF). The hole is spherical and has no spin, and the rest of the core is frozen. The runs have no spin. The electron goes to the Fermi level. Our own classical correction, for a charge and its mirror image with the calculated dipole, takes out the repulsion of the hole's periodic images. Charges are Bader's, from critic2, and count the hole's own. They're only a rough guide to a shift, since a hole makes its atom's basin swell, and the border between two atoms of one element moves easily. So a species' gain of Bader electrons overstates what the hole draws from the slab, most of all where its atom is bonded to the surface. A bond here is a distance within about 0.4 Å of the sum of two covalent radii.", "scale": "The calculation gives only differences, so each functional is made to match one measured line of each element, which no shift depends on: Ni 2p3/2 at 852.8 eV from the Fermi level in NiAl (as given by Hsu et al., 1988); C 1s at 290.84 eV in CH4 gas (as given by Wang and Chong, 2025); O 1s at 539.9 eV in H2O gas (as given by Ozaki et al., 2016); Al 2p3/2 at 72.7 eV from the Fermi level in aluminium (as given by Preobrajenski et al., 2021).", "known_errors": "Our lab check was on faces of metals, clean and with atoms or small molecules. r²SCAN missed 19 measured shifts of the substrate's own top atoms by 0.07 eV on average, or 20% of their mean size (RPBE by 0.06 eV and PBEsol by 0.06 eV), and by 0.1 at most, and had the right sign in 15 of the 15 of 0.2 eV or more. It missed 34 binding energies by 0.20 eV on average, or 0.05% (RPBE by 0.26 eV and PBEsol by 0.27 eV), and by 0.7 at most. In a change of those from one species or surface to another it missed by 0.29 eV, or 23% of the changes' mean size. That met our own marks. It had no case like this one, with such a species on this sort of substrate, so these values' errors may be larger. A transition metal's own line in a compound is less sure: r²SCAN missed 6 measured shifts of Ti, Cr, Fe and Co between gases by 0.45 eV on average, or 18% (HSE06 by 0.30 eV). The scale of Al is set in a metallic crystal, and carries over to other materials less well. On such scales r²SCAN's binding energies of gases were off from measurements by -0.1 to +0.1 eV for Sn, -1.2 to -0.3 eV for Ti, -1.1 to -0.3 eV for Cr, +0.3 to +0.4 eV for Fe and +0.2 to +0.9 eV for Co (at most 0.3%), and no other element was tested. A distance between such a line and another element's has that error too, and shifts between like compounds should be surer. On the molecules by which we chose the PAW files, r²SCAN's shifts differed on average from those of all-electron PySCF, whose whole core relaxes, by 0.08 eV for Ni (8%; 3 molecules; 0.23 eV in the final-state part alone), 0.05 eV for C (1%; 10 molecules; 0.03 eV in the final-state part alone), 0.03 eV for O (2%; 8 molecules; 0.05 eV in the final-state part alone) and 0.15 eV for Al (6%; 6 molecules; 0.09 eV in the final-state part alone). In tests on Al, Cu or Ru, a line moved by 0.02 eV on average and 0.07 at most with the holes twice as far apart, at the same coverage (6 holes, in PBEsol); by 0.01 eV on average and 0.02 at most with a finer k-mesh (6 holes, in PBEsol); by 0.04 eV on average and 0.14 at most with a cutoff of 600 eV and exact projectors (6 holes, in r²SCAN). At the top of a tall species the holes' distance moved one by 0.11 eV. No thicker slab of a metal was tested. No shift of a surface species from a free molecule was checked against measurements, and such a one also has the error of the face's vacuum level. The lines are for this coverage, and include the field of the species in the other cells. In three PBEsol tests outside metals, a quarter of the coverage moved a line by 0.14 to 0.37 eV, or 14 to 27% of the species' change to the vacuum level. A line also depends on its structure: bonds 0.02 Å shorter moved one molecule's Hf 4f by 0.22 eV.", "substrate": {"about": "Its own lines are of a hole in a supercell of 128 atoms of the bulk crystal, at the slab's calculated lattice. The scales' crystals have lattices of their own, so even a pure metal's line can differ a little from the one that sets its scale.", "binding_energy_eV": {"Ni 2p3/2": {"r²SCAN": 852.87, "RPBE": 852.87, "PBEsol": 852.87}, "Al 2p3/2": {"r²SCAN": 72.42, "RPBE": 72.48, "PBEsol": 72.46}}, "clean_face's_work_function_eV": {"r²SCAN": 4.83, "RPBE": 4.62, "PBEsol": 4.81}, "work_function_with_the_species_in_r²SCAN_eV": 5.28}, "lines": [{"line": "Ni 2p3/2", "atom": "Ni1", "which_is": "Ni in C3NiO3, bonded to 3 C, and to 2 Ni and Al of the surface", "atoms_like_it_with_itself": 1, "bond_lengths_ang": {"C": [1.77, 1.93, 1.93], "surface Ni": [2.4, 2.41], "surface Al": [2.51]}, "height_over_the_clean_face's_outermost_heavy_atom_ang": 1.8, "binding_energy_eV": {"r²SCAN": 853.77, "RPBE": 853.76, "PBEsol": 853.76}, "shifts": [{"from": "the substrate's own line", "eV": {"r²SCAN": 0.9, "RPBE": 0.89, "PBEsol": 0.88}, "initial-state_part_in_r²SCAN_eV": 0.69, "final-state_part_in_r²SCAN_eV": 0.21}, {"from": "free Ni(CO)4's Ni bonded to 4 C", "eV": {"r²SCAN": -3.22, "RPBE": -3.27, "PBEsol": -3.21}, "initial-state_part_in_r²SCAN_eV": -0.87, "final-state_part_in_r²SCAN_eV": -2.35}], "in_r²SCAN": {"bader_charge_without_and_with_the_hole_e": [0.03, 0.23], "species'_gain_of_bader_electrons_with_the_hole": 0.76, "correction_for_the_hole's_images_already_included_eV": -0.01}}, {"line": "C 1s", "atom": "C2", "which_is": "C in CO, bonded to O, and to Ni of the surface", "atoms_like_it_with_itself": 1, "bond_lengths_ang": {"O": [1.15], "surface Ni": [1.75]}, "height_over_the_clean_face's_outermost_heavy_atom_ang": 1.8, "binding_energy_eV": {"r²SCAN": 286.19, "RPBE": 286.01, "PBEsol": 286.22}, "shifts": [{"from": "free Ni(CO)4's C bonded to O and Ni", "eV": {"r²SCAN": -3.01, "RPBE": -3.05, "PBEsol": -2.98}, "initial-state_part_in_r²SCAN_eV": 0.2, "final-state_part_in_r²SCAN_eV": -3.21}], "in_r²SCAN": {"bader_charge_without_and_with_the_hole_e": [0.9, 0.2], "species'_gain_of_bader_electrons_with_the_hole": 1.11, "correction_for_the_hole's_images_already_included_eV": 0.0}}, {"line": "O 1s", "atom": "O3", "which_is": "O in C3NiO3, bonded to C", "atoms_like_it_with_itself": 2, "bond_lengths_ang": {"C": [1.17]}, "height_over_the_clean_face's_outermost_heavy_atom_ang": 2.8, "binding_energy_eV": {"r²SCAN": 531.36, "RPBE": 531.36, "PBEsol": 531.46}, "shifts": [{"from": "free Ni(CO)4's O bonded to C", "eV": {"r²SCAN": -4.1, "RPBE": -4.11, "PBEsol": -4.05}, "initial-state_part_in_r²SCAN_eV": -0.9, "final-state_part_in_r²SCAN_eV": -3.2}], "in_r²SCAN": {"bader_charge_without_and_with_the_hole_e": [-1.14, -0.75], "species'_gain_of_bader_electrons_with_the_hole": 0.97, "correction_for_the_hole's_images_already_included_eV": -0.01}}, {"line": "O 1s", "atom": "O4", "which_is": "O in C3NiO3, bonded to C", "atoms_like_it_with_itself": 1, "bond_lengths_ang": {"C": [1.14]}, "height_over_the_clean_face's_outermost_heavy_atom_ang": 4.4, "doubt": "The hole draws much of an electron from the slab, although it lies over 4 Å above the surface. That state may be weak in a spectrum, whose main line would then lie higher.", "binding_energy_eV": {"r²SCAN": 532.84, "RPBE": 532.8, "PBEsol": 532.89}, "shifts": [{"from": "free Ni(CO)4's O bonded to C", "eV": {"r²SCAN": -2.62, "RPBE": -2.67, "PBEsol": -2.61}, "initial-state_part_in_r²SCAN_eV": 0.03, "final-state_part_in_r²SCAN_eV": -2.65}], "in_r²SCAN": {"bader_charge_without_and_with_the_hole_e": [-1.12, -0.71], "species'_gain_of_bader_electrons_with_the_hole": 1.0, "correction_for_the_hole's_images_already_included_eV": -0.03}}, {"line": "C 1s", "atom": "C5", "which_is": "C in C3NiO3, bonded to O and Ni, and to Ni of the surface", "atoms_like_it_with_itself": 2, "bond_lengths_ang": {"O": [1.17], "Ni": [1.93], "surface Ni": [1.84]}, "height_over_the_clean_face's_outermost_heavy_atom_ang": 1.9, "binding_energy_eV": {"r²SCAN": 285.82, "RPBE": 285.72, "PBEsol": 285.94}, "shifts": [{"from": "free Ni(CO)4's C bonded to O and Ni", "eV": {"r²SCAN": -3.37, "RPBE": -3.33, "PBEsol": -3.27}, "initial-state_part_in_r²SCAN_eV": -0.02, "final-state_part_in_r²SCAN_eV": -3.35}], "in_r²SCAN": {"bader_charge_without_and_with_the_hole_e": [0.79, 0.06], "species'_gain_of_bader_electrons_with_the_hole": 1.07, "correction_for_the_hole's_images_already_included_eV": 0.0}}, {"line": "C 1s", "atom": "C6", "which_is": "C in C3NiO3, bonded to O and Ni", "atoms_like_it_with_itself": 1, "bond_lengths_ang": {"O": [1.14], "Ni": [1.77]}, "height_over_the_clean_face's_outermost_heavy_atom_ang": 3.4, "binding_energy_eV": {"r²SCAN": 286.14, "RPBE": 285.97, "PBEsol": 286.18}, "shifts": [{"from": "free Ni(CO)4's C bonded to O and Ni", "eV": {"r²SCAN": -3.06, "RPBE": -3.09, "PBEsol": -3.02}, "initial-state_part_in_r²SCAN_eV": -0.03, "final-state_part_in_r²SCAN_eV": -3.03}], "in_r²SCAN": {"bader_charge_without_and_with_the_hole_e": [1.04, 0.38], "species'_gain_of_bader_electrons_with_the_hole": 1.04, "correction_for_the_hole's_images_already_included_eV": 0.0}}, {"line": "O 1s", "atom": "O7", "which_is": "O in CO, bonded to C", "atoms_like_it_with_itself": 1, "bond_lengths_ang": {"C": [1.15]}, "height_over_the_clean_face's_outermost_heavy_atom_ang": 2.9, "binding_energy_eV": {"r²SCAN": 532.38, "RPBE": 532.33, "PBEsol": 532.43}, "shifts": [{"from": "free Ni(CO)4's O bonded to C", "eV": {"r²SCAN": -3.08, "RPBE": -3.13, "PBEsol": -3.08}, "initial-state_part_in_r²SCAN_eV": -0.18, "final-state_part_in_r²SCAN_eV": -2.9}], "in_r²SCAN": {"bader_charge_without_and_with_the_hole_e": [-1.13, -0.71], "species'_gain_of_bader_electrons_with_the_hole": 1.03, "correction_for_the_hole's_images_already_included_eV": -0.01}}, {"line": "Ni 2p3/2", "atom": "Ni8", "which_is": "surface Ni bonded to 6 Al and 3 Ni, and to C and Ni of the species", "atoms_like_it_with_itself": 2, "bond_lengths_ang": {"Al": [2.43, 2.44, 2.47, 2.58, 2.63, 2.66], "Ni": [2.73, 2.92, 2.93], "species C": [1.84], "species Ni": [2.41]}, "height_over_the_clean_face's_outermost_heavy_atom_ang": 0.1, "binding_energy_eV": {"r²SCAN": 853.44, "RPBE": 853.41, "PBEsol": 853.4}, "shifts": [{"from": "the substrate's own line", "eV": {"r²SCAN": 0.57, "RPBE": 0.54, "PBEsol": 0.53}, "initial-state_part_in_r²SCAN_eV": 0.54, "final-state_part_in_r²SCAN_eV": 0.03}], "in_r²SCAN": {"bader_charge_without_and_with_the_hole_e": [-1.2, -0.57], "correction_for_the_hole's_images_already_included_eV": 0.0}}, {"line": "Al 2p3/2", "atom": "Al9", "which_is": "surface Al bonded to 6 Ni and 4 Al, and to Ni of the species", "atoms_like_it_with_itself": 1, "bond_lengths_ang": {"Ni": [2.48, 2.49, 2.5, 2.5, 2.58, 2.63], "Al": [2.81, 2.87, 2.9, 3.01], "species Ni": [2.51]}, "height_over_the_clean_face's_outermost_heavy_atom_ang": 0.0, "binding_energy_eV": {"r²SCAN": 72.41, "RPBE": 72.49, "PBEsol": 72.5}, "shifts": [{"from": "the substrate's own line", "eV": {"r²SCAN": -0.01, "RPBE": 0.01, "PBEsol": 0.05}, "initial-state_part_in_r²SCAN_eV": 0.26, "final-state_part_in_r²SCAN_eV": -0.27}], "in_r²SCAN": {"bader_charge_without_and_with_the_hole_e": [1.58, -0.05], "correction_for_the_hole's_images_already_included_eV": 0.0}}, {"line": "Ni 2p3/2", "atom": "Ni10", "which_is": "surface Ni bonded to 6 Al and 4 Ni, and to C of the species", "atoms_like_it_with_itself": 1, "bond_lengths_ang": {"Al": [2.45, 2.5, 2.5, 2.52, 2.54, 2.56], "Ni": [2.86, 2.9, 2.93, 2.94], "species C": [1.75]}, "height_over_the_clean_face's_outermost_heavy_atom_ang": 0.0, "binding_energy_eV": {"r²SCAN": 853.77, "RPBE": 853.72, "PBEsol": 853.7}, "shifts": [{"from": "the substrate's own line", "eV": {"r²SCAN": 0.9, "RPBE": 0.84, "PBEsol": 0.83}, "initial-state_part_in_r²SCAN_eV": 0.97, "final-state_part_in_r²SCAN_eV": -0.07}], "in_r²SCAN": {"bader_charge_without_and_with_the_hole_e": [-1.27, -0.58], "correction_for_the_hole's_images_already_included_eV": 0.0}}], "agreement_of_the_functionals": {"shifts_whose_sign_they_agree_on": 10, "shifts_whose_sign_they_disagree_on": 0, "other_shifts_within_0.1_eV_of_zero_in_one_or_more": 1, "their_mean_span": "0.06 eV, or 3% of the shifts' mean size"}, "clean_face's_top_atoms'_binding_energies_in_r²SCAN_eV": ["Al bonded to 6 Ni and 4 Al, 0.0 Å deep: 72.25", "Ni bonded to 6 Al and 4 Ni, 0.2 Å deep: 852.50", "Al bonded to 8 Ni and 6 Al, 2.1 Å deep: 72.27", "Ni bonded to 8 Al and 6 Ni, 2.1 Å deep: 852.83"], "structure": {"about": "In Å, with z along the outward normal. The atoms with lines are numbered, and the rest of the species and the slab's nearest atoms follow.", "cell_ang": [[11.43, 0.0, 0.0], [-5.715, 8.082, 0.0], [0.0, 0.0, 21.0]], "atoms": ["Ni1 0.00 0.00 0.00", "C2 -1.43 -3.72 -0.02", "O3 -2.62 0.57 0.99", "O4 0.06 -1.27 2.62", "C5 -1.89 0.37 0.10", "C6 0.03 -0.75 1.61", "O7 -1.44 -3.70 1.13", "Ni8 -1.66 0.26 -1.73", "Al9 0.04 -1.74 -1.81", "Ni10 -1.43 -3.76 -1.77", "C 1.88 0.46 0.09", "O 2.59 0.72 0.98", "Ni 1.64 0.28 -1.72", "Al -2.93 2.32 -1.84", "Al -2.97 -1.79 -1.87", "Al -2.83 -5.77 -1.90", "Al -2.87 0.24 -3.88", "Ni 1.45 -3.77 -2.01", "Ni -1.43 -1.77 -3.82", "Ni 1.43 -1.76 -3.89", "Al 0.03 -5.81 -1.82", "Al -0.02 -3.77 -3.88", "Al -2.86 -3.79 -3.89", "Al -0.02 2.25 -1.78", "Al -0.01 0.24 -3.81", "Ni -4.37 0.24 -2.00", "Al 2.91 -1.82 -1.82", "Ni -1.44 2.23 -3.87", "Ni -4.35 -3.82 -2.01", "Ni -1.41 -5.78 -3.90", "Ni -1.37 -7.82 -2.00"]}, "run_times": ["the ground state of a slab in VASP, in PBEsol and then RPBE and then r²SCAN (73 atoms): 1,219 s on 16 vCPUs (Intel Xeon).", "a core hole of a slab in VASP, in PBEsol and then RPBE and then r²SCAN, 10 runs (73 atoms): 790 to 1,792 s each on 16 vCPUs (AMD EPYC, Intel Xeon)."]}